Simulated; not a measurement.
{"formula": "La2YNpO8", "space_group": "P2/m", "property": "refractive index and optical absorption", "method": {"name": "r²SCAN by independent particles, moved to HSE06's gap, without excitons, local fields, phonons or spin–orbit coupling", "program": "dft", "known_error": "In our tests on 54 crystals with direct gaps over 1.2 eV, it missed the refractive index measured below the gap by 3% on average, while Abbe numbers were about a quarter too high, and absorption near the edge was often only half the measured."}, "notes": ["The onsets share the error of HSE06's gap. In our three tests on gaps that end in an empty f level, HSE06 without spin–orbit coupling lay 0 to 1.1 eV above the measured optical gap.", "Coordinates of k are in the reciprocal axes of the conventional cell.", "The remaining notes are on the crystal's structure and ground state.", "Where empty 5f levels set the gap, that in r²SCAN can be far narrower than a hybrid functional's, and we haven't tested it against measurement."], "caution": "Some of these results are doubtful; see the notes after them.", "values": {"refractive_index_at_long_wavelengths": 2.38, "electronic_permittivity": 5.64, "refractive_index_at_589_nm": 2.64, "refractive_index_at_589_nm_by_polarisation": {"at 28° from c": 2.52, "along b": 2.68, "at 33° from a": 2.7}, "birefringence_at_long_wavelengths": 0.168, "birefringence_at_589_nm": 0.181, "abbe_number": null, "onset_of_direct_absorption_at_1_per_μm_eV": 2.28, "onset_above_band_gap_eV": 0.37, "onset_of_direct_absorption_at_10_per_μm_eV": 2.86, "direct_absorption_at_589_nm_per_μm": 0, "efficiency_of_an_ideal_solar_cell_0.5_μm_thick_by_direct_absorption_percent": 13.9}, "structure": {"cell": {"a": 3.958, "b": 7.582, "c": 5.607, "beta": 94.74}, "sites": [["La", "2i", 0, 0.2438, 0], ["Y", "1g", 0.5, 0, 0.5], ["Np", "1h", 0.5, 0.5, 0.5], ["O", "2m", 0.0131, 0, 0.2558], ["O", "2n", 0.0626, 0.5, 0.2887], ["O", "4o", 0.463, 0.2811, 0.7227]], "relaxed_in": "r²SCAN", "starting_structure": "a calculated one from the Alexandria database"}, "ground_state": {"method": "r²SCAN", "program": "dft", "energy_above_hull_meV_per_atom": 76, "magnetic_order": "none"}, "notes_on_the_results": {"notes": ["Every transition is moved up by 1.16 eV, which makes the least direct gap 2.14 eV, as in HSE06. The band gap in HSE06 is 1.91 eV, and without phonons nothing is absorbed between the two.", "The transition across r²SCAN's least direct gap, at the zone-boundary point k = (0.5, 0, 0), is forbidden or nearly so: its Kane energy 2|p|²/m is under 0.01 eV. No transition at that point up to 3.0 eV higher has a mean Kane energy of 1 eV.", "Some polarisation reaches 1 per μm at 2.26 eV, and at 2.42 eV all of them do, a spread of 0.16 eV. The first polarisation lies perpendicular to the bc plane and the last along c, 88° apart.", "Up to 9 eV, the mean ε₂, smoothed by 0.1 eV, has 5 peaks, of which the lowest in energy and the most prominent are 4.6 at 3.3 eV, 2.6 at 5.9 eV, 4.2 at 7.3 eV and 4.6 at 8.8 eV.", "The mean index rises by 0.2893 from 656 to 486 nm, for an Abbe number of 5.7, which doesn't count, since the crystal absorbs at or near those wavelengths.", "Sunlight (AM1.5G) offers 16.8 mA/cm² above the band gap of 1.91 eV, of which a film 500 nm thick on a mirror, with no reflection at its front, absorbs 9.5 by direct transitions. With only the radiative loss of a perfect absorber with that gap, a film's efficiency would be 13.9%. That is as uncertain as the absorption near the edge.", "The shift exceeds the gap that it corrects, so the strength of the absorption near the edge is uncertain. With an empty 5f shell, the real absorption can begin far under HSE06's gap. UO₃'s begins about 1 eV under it (Wei et al., Chem. Sci. 16, 6744, 2025), and uranyl salts absorb from 2.5 eV (Skrodzki et al., Sci. Rep. 8, 11629, 2018), though our HSE06 gives UO₂F₂ a gap of 5.0 eV. If p, d or f levels of Np form a band edge, spin–orbit coupling mixes them, which can brighten a weak or forbidden transition, though not one that parity forbids, and can shrink the spread between polarisations. r²SCAN misplaces the f levels of La and Np, so the transitions from or to them are unreliable.", "Spin–orbit coupling, which is left out, narrows the least direct gap by 0.16 eV, and may move the onsets by as much. The absorption at 589 nm could then be much stronger."]}, "run_times": {"this_property": ["HSE06 single point with band energies (12 atoms, 84 k-points, bands at 8 k-points): 3.3 min on 16 vCPUs (Intel Xeon).", "r²SCAN single point with independent-particle optics, 2 runs (12 atoms, 216 k-points): 67 s (1 k-point for the optics, 57 empty bands) and 12 min (78 empty bands, k·p interpolation between the k-points) on 4 vCPUs (Intel Xeon).", "Together these used 1.8 vCPU-hours."]}}